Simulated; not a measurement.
{"formula": "Cu3NiO(PO4)2", "space_group": "P2_1/c", "property": "effective masses", "method": {"name": "r²SCAN+U without spin–orbit coupling or phonons, as the bare bands' conductivity masses, averaged over each edge's carriers at 300 K", "program": "The DFT code and BoltzTraP2 26.3.1"}, "notes": ["A carrier's mass is the harmonic mean over directions.", "The distance to the next band is the least at one k-point, among the states within 0.1 eV of the edge.", "The moments are held in their order, which a real crystal may have lost at 300 K. Another order, even of nearly the same energy, can halve or double a heavy mass.", "Values are capped at 50 mₑ. A heavier mass is only rough, and the interpolation's noise can make it far too light.", "These masses can depend strongly on the U, and with the same U two codes differed by a quarter in one of our tests. Real carriers in such a crystal may hop as small polarons, which are left out.", "Coordinates of k are in the reciprocal axes of the conventional cell.", "The remaining notes are on the crystal's structure and ground state.", "r²SCAN binds monovalent Cu in oxides too weakly against divalent Cu and the metal, by about 0.1 eV for each Cu atom in our test against measurement. So it makes Cu₂O unstable against CuO and Cu, though the real one is stable.", "r²SCAN+U can choose the wrong magnetic order, or give one to a crystal that really has none."], "caution": "Some of these results are doubtful; see the notes after them.", "structure": {"cell": {"a": 8.204, "b": 9.85, "c": 9.764, "beta": 126.4}, "sites": [["Cu", "4e", 0.0761, 0.0495, 0.4006], ["Cu", "4e", 0.2592, 0.1883, 0.2515], ["Cu", "4e", 0.4211, 0.6077, 0.876], ["Ni", "4e", 0.2684, 0.6456, 0.5018], ["P", "4e", 0.0323, 0.1573, 0.8638], ["P", "4e", 0.389, 0.5981, 0.2474], ["O", "4e", 0.0033, 0.7527, 0.2841], ["O", "4e", 0.1076, 0.0181, 0.8519], ["O", "4e", 0.1642, 0.5617, 0.1089], ["O", "4e", 0.1664, 0.636, 0.6548], ["O", "4e", 0.1792, 0.2354, 0.0291], ["O", "4e", 0.3201, 0.0618, 0.4212], ["O", "4e", 0.4146, 0.6784, 0.3943], ["O", "4e", 0.4499, 0.6911, 0.1551], ["O", "4e", 0.486, 0.5307, 0.6958]], "relaxed_in": "r²SCAN+U (U = 2.4 eV on Ni)", "starting_structure": "a calculated one from the Materials Project"}, "values": {"electron_mass_mₑ": 24, "electron_masses_by_direction_mₑ": {"at 17° from the normal to the ab plane": 12, "at 17° from a": 27, "along b": "over 50"}, "electron_density_of_states_mass_mₑ": 12, "effective_density_of_conduction_states_at_300_K_per_cm3": 1.1e+21, "conduction_bottom_at": "zone-boundary point k = (0, 0.5, 0.5)", "distance_to_the_next_conduction_band_of_its_spin_eV": 0.0, "hole_mass_mₑ": 25, "hole_masses_by_direction_mₑ": {"at 2° from c": 19, "along b": 21, "at 2° from the normal to the bc plane": "over 50"}, "hole_density_of_states_mass_mₑ": 14, "effective_density_of_valence_states_at_300_K_per_cm3": 1.3e+21, "valence_top_at": "near k = (0.2, 0.11, −0.33)", "distance_to_the_next_valence_band_of_its_spin_eV": 0.09}, "ground_state": {"method": "r²SCAN+U", "program": "dft", "energy_above_hull_meV_per_atom": 5, "magnetic_order": "antiferromagnetic"}, "notes_on_the_results": {"notes": ["Electrons, whose edge lies at the zone-boundary point k = (0, 0.5, 0.5): 11.5 mₑ at 17° from the normal to the ab plane, 27.4 at 17° from a and 300 along b, with a harmonic mean of 23.7. Their density-of-states mass, with all bands and valleys, is 12.3 mₑ. At the edge's own wavevector, the next band of its spin lies 0.06 eV higher. Among the states within 0.1 eV of the edge, that vertical distance falls to zero.", "Holes, whose edge lies at a point near k = (0.2, 0.11, −0.33): 19.3 mₑ at 2° from c, 21.0 along b and 54 at 2° from the normal to the bc plane, with a harmonic mean of 25.5. Their density-of-states mass, with all bands and valleys, is 13.8 mₑ. At the edge's own wavevector, the next band of its spin lies 0.15 eV lower. Among the states within 0.1 eV of the edge, that vertical distance falls to about 0.09 eV.", "HSE06 puts the valence top at zone-boundary point k = (0, 0.5, 0), so the holes' masses may differ from these.", "The gap of these bands, 1.16 eV, is well under HSE06's, 3.58, but HSE06 can overstate the gaps of such compounds, so either may be the nearer.", "The remaining notes are on the crystal's structure and ground state.", "The crystal has moments on Cu, which has no U, and in our tests on such compounds the gap in r²SCAN+U was typically a third of HSE06's."], "on_the_method": {"known_error": "We have no test on magnets or on bands as narrow as its electrons' and holes', whose masses depend strongly on the functional and the U, and whose real carriers often hop as small polarons."}}, "run_times": {"this_property": ["r²SCAN+U single point with band energies, 8 runs (60 atoms, 60 k-points, spin-polarised): from 1.9 min (bands at 2 k-points) to 7.1 min (bands at 160 k-points) on 16 vCPUs (AMD EPYC), summing to 42 min.", "BoltzTraP2, band interpolation and Boltzmann transport (60 atoms, 26 bands, 295 irreducible k-points): 7 s on 4 vCPUs (AMD EPYC).", "Together these used 11 vCPU-hours."]}}